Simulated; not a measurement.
{"formula": "Tl2Sc2HfTe6", "space_group": "C2/m", "property": "relaxed structure and formation energy", "method": {"name": "r²SCAN+rVV10", "program": "our DFT code"}, "notes": ["A learned potential took the relaxation's first steps, and DFT finished it. No distortion of lower symmetry was looked for, except any that an order of spins or orbitals brings, so the crystal may be unstable against one.", "The values with spin–orbit coupling rest on a further run, with no atom moved. All the others leave it out. In our tests on six compounds, our DFT code and VASP differed by 0.01 eV per atom on average in the coupling's effect on the formation energy.", "The hull is built from a list of measured and predicted phases of these elements, in the same method. Most of those were relaxed by a learned potential and then loosely by DFT, which in a few left the potential's cell as it was.", "In our tests the cohesive energies of 22 transition metals missed by 0.4 eV per atom on average, and a compound carries its elements' errors in proportion.", "Without spin–orbit coupling, which lowers free atoms of Tl, Pb, Bi and Po, the cohesive energy is too high.", "A label such as Te1 counts that element's sites, in the structure's order.", "Our list of phases has no other structure of this formula, so none was compared.", "Without spin–orbit coupling, a narrow gap in r²SCAN+rVV10 of a compound of Sb, Te, Hg or Tl can be too wide as well as too narrow.", "With spin–orbit coupling a gap in r²SCAN+rVV10 is usually too narrow, so it needn't be nearer the real one than the gap without."], "caution": "Some of these results are doubtful; see the notes after them.", "values": {"formation_energy_eV_per_atom": -1.036, "energy_above_hull_meV_per_atom": 16, "cohesive_energy_eV_per_atom": 4.2, "band_gap_eV": 0.6, "gap_is_direct": false, "least_direct_gap_eV": 1.16, "density_g_per_cm3": 6.63, "volume_Å3_per_atom": 32.86, "magnetic_order": "none", "formation_energy_with_spin_orbit_eV_per_atom": -1.006, "band_gap_with_spin_orbit_eV": 0.39, "least_direct_gap_with_spin_orbit_eV": 0.93, "dimensions_of_bonding": 3, "is_polar": false, "nearest_neighbours_Å": {"Hf–Te": 2.89, "Sc–Te": 2.92, "Tl–Te": 3.37}, "neighbours": {"Tl": "6 Te (2 at 3.37, 2 at 3.38 and 2 at 3.40 Å) [TlTe₆ octahedron, angles 75 to 105°]", "Sc": "6 Te (2 at 2.92, 2 at 2.93 and 2 at 2.94 Å) [ScTe₆ octahedron]", "Hf": "6 Te (4 at 2.89 and 2 at 2.91 Å) [HfTe₆ octahedron]", "Te1": "1 Hf at 2.91 Å, 2 Sc at 2.94 Å and 2 Tl at 3.37 Å", "Te2": "1 Hf at 2.89 Å, 2 Sc at 2.92 and 2.93 Å and 2 Tl at 3.38 and 3.40 Å"}, "lowest_mixture_of_other_formulas": [{"formula": "TlScTe2", "space_group": "R-3m", "share_of_atoms": 0.727, "formation_energy_eV_per_atom": -1.079, "structure_is_from": "the Materials Project"}, {"formula": "HfTe2", "space_group": "P-3m1", "share_of_atoms": 0.273, "formation_energy_eV_per_atom": -0.981, "structure_is_from": "the Materials Project"}], "energy_above_that_mixture_meV_per_atom": 16}, "structure": {"cell": {"a": 7.162, "b": 12.444, "c": 8.467, "beta": 106.65}, "sites": [["Tl", "4g", 0, 0.1657, 0], ["Sc", "4h", 0, 0.3306, 0.5], ["Hf", "2c", 0, 0, 0.5], ["Te", "4i", 0.2634, 0, 0.2946], ["Te", "8j", 0.2368, 0.1626, 0.707]], "relaxed_in": "r²SCAN+rVV10", "before_relaxation": {"source": "a calculated one from the Alexandria database", "space_group": "C2/m", "cell": {"a": 7.204, "b": 12.5, "c": 8.633, "beta": 106.39}, "sites": [["Tl", "4g", 0, 0.1658, 0], ["Sc", "4h", 0, 0.3306, 0.5], ["Hf", "2c", 0, 0, 0.5], ["Te", "4i", 0.2633, 0, 0.2975], ["Te", "8j", 0.2351, 0.1631, 0.704]]}}, "notes_on_the_results": {"notes": ["With a gap as narrow as this crystal's, r²SCAN+rVV10 can put the wrong valley lowest, as it does in Ge.", "Through its 6 Te, Tl shares edges with 3 Tl, 4 Sc and 2 Hf, and corners with 4 Sc and 2 Hf. Through its 6 Te, Sc shares edges with 4 Tl, 3 Sc and 3 Hf, and corners with 4 Tl. Through its 6 Te, Hf shares edges with 4 Tl and 6 Sc, and corners with 4 Tl.", "The formation energy is relative to hcp Tl, hcp Sc (ferromagnetic in r²SCAN+rVV10, unlike the real metal; the moments lower that metal by about 40 meV per Sc atom), hcp Hf and trigonal Te.", "No moments survive from a start with parallel spins.", "The band gap is indirect, from the zone-boundary point k = (0, 0, 0.5) to the zone-boundary point k = (0.5, 0.5, 0). The least direct gap lies at the zone-boundary point k = (0, 0, 0.5). Here k is in the reciprocal axes of the conventional cell."], "on_the_method": {"known_error": "On compounds with a large volume per atom in our tests, it missed measured formation enthalpies by 0.06 eV per atom and volumes by 1.7% on average. Its competing phases and elements may have used any of our builds. Put on one zero, their energies agreed within 0.13 meV per atom in nine of ten, but about one magnetic run in fifty ended in another state."}}, "run_times": {"relaxation_and_ground_state": ["The learned potential PET-MAD, first guess at the structure, which DFT may not use (11 atoms): 16 s on 4 vCPUs (AMD EPYC).", "Our DFT code, r²SCAN+rVV10 single point, 2 runs (11 atoms): 13 s (40 k-points) and 24 s (30 k-points, spin-polarised) on 4 vCPUs (Intel Xeon).", "Our DFT code, r²SCAN+rVV10 single point (11 atoms, 144 k-points): 12 s on 16 vCPUs (Intel Xeon).", "Our DFT code, r²SCAN+rVV10 relaxation, 2 runs (11 atoms): 24 s (108 k-points, 2 steps) and 26 s (48 k-points, 6 steps) on 16 vCPUs (Intel Xeon).", "Our DFT code, r²SCAN+rVV10 single point with band energies, 2 runs (11 atoms, 80 k-points): 14 s (bands at 46 k-points) and 23 s (bands at 130 k-points) on 16 vCPUs (Intel Xeon).", "Our DFT code, r²SCAN+rVV10+SOC single point with band energies, 2 runs (11 atoms, 40 k-points): 20 s (with a search for the band edges over many further k-points) and 23 s (bands at 10 k-points) on 16 vCPUs (Intel Xeon).", "Together these used 41 vCPU-minutes."]}}